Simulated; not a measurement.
{"property": "capture of carriers at a defect's level", "host": "monoclinic HfO₂", "formula": "HfO2", "space_group": "P2_1/c", "defect": "F on a site of O next to Nb on a site of Hf", "symbol": "F_O–Nb_Hf", "level": "(-2/-3)", "lies_on": "site 1 of O's 2 kinds (4 Hf at a mean 2.20 Å in the crystal)", "series": ["Capture at the levels of F_O–Nb_Hf in monoclinic HfO₂", "Capture at the (-2/-3) level of F_O in monoclinic HfO₂, alone and with a neighbouring defect", "Capture at the (-2/-3) level of Nb_Hf in monoclinic HfO₂, alone and with a neighbouring defect"], "method": "Every value is calculated by DFT, and not measured, in our plane-wave PAW DFT code. Each is under its method's name: the screened hybrid HSE06; DD-r²SCAN, which is r²SCAN with a share of 1/ε∞ = 0.22 of unscreened exact exchange; the middle-range hybrid HISS; or plain r²SCAN, whose gap is too narrow. The cell has 144 sites, on r²SCAN's lattice, with one mean-value k-point and smooth cutoffs centred on 510 eV (HSE06 and HISS) and 570 eV (DD-r²SCAN and r²SCAN). Each charge's start came from a search of many sites, shapes and spins in r²SCAN and HSE06, on an earlier build. HSE06 relaxed those starts. To find two states that a downhill path joins, one charge's structure is then given the other charge and relaxed. Each method relaxed both states at those spins, and followed each along the line through the minima, with closed shells kept unpolarised. Lower electronic states were searched for at both minima's structures, and not at the other points. The points take a looser SCF tolerance than the default, which moved a test's energy by under 0.2 meV. Where the carrier leaves its orbital on the defect, the difference of the two curves is extended as a straight line. Levels have Kumagai and Oba's correction (Phys. Rev. B 89, 195205), and count from that method's own band edges. The ions beyond the cell are added, as a second vibration that a point charge displaces, to the relaxation energies, Huang–Rhys factors, light, barriers and cross-sections. Cross-sections follow Alkauskas, Yan and Van de Walle (Phys. Rev. B 90, 075202), on each method's anharmonic curves. All take HSE06's electron–phonon coupling with the bands within 26 meV of the edge, uncorrected for the cell's charge, and a point charge's Sommerfeld factor at HSE06's harmonic mean mass. That analysis is by our own code. There is no spin–orbit coupling, dispersion term, vibrational entropy or narrowing of the gap by vibrations.", "lab_check": {"result": "This kind missed most of the marks that were set before it was compared with measurements. Only its levels passed. The figures are HSE06's, mostly for Si, Ge and GaN, and no gate oxide or silicon nitride was checked.", "levels": "Passed in HSE06 and DD-r²SCAN, and missed in the other two. 55 of 57 were found, and missed by 0.13 eV on average (10% of the gap), and by up to 0.67. DD-r²SCAN's missed by 0.13, HISS's by 0.18 and r²SCAN's by 0.28. Differences within a host missed by 0.14 eV, which is 90% of their mean size, though those over 0.2 eV had the right sign in 93% of pairs. The only three in oxides (Ga₂O₃ and ZnO) were all about 0.4 eV too shallow (34 to 71% of their depth). HSE06's gaps of GaN and AlN are 8% too narrow, and the other hybrids' 5 to 16% too wide. Oxides' gaps may be further off.", "relaxation_energies": "Missed. 20 were too large by 0.17 eV on average (53% of the measured mean), as an offset and not a factor, and the other hybrids' were larger still. In GaN about 0.07 eV of that comes from how the measured ones are defined. Changes within a host were good to 28%, and those over 0.1 eV had the right sign in 96% of pairs. Ten phonon energies were 37% too low, largely as they leave out the ions beyond the cell.", "light": "Missed. All 16 energies were too low, by 0.45 eV on average (17%; DD-r²SCAN's missed by 12% and HISS's by 11%) and by up to 1.3 in ZnO, though changes over 0.2 eV within a host all had the right sign. Ten widths in GaN were within 11% on average, but their order was unreliable.", "cross_sections": "Missed badly. 30 of 44 got a value. The 16 that release under three times their relaxation energy were off by a median factor of 10, and by up to 10⁵. The other 14 were off by a median factor of about 6,000, and by up to 10¹⁰ or more, nearly all too low, as were all 7 at attractive centres.", "barriers": "Missed. The cross-sections' own had a value for only 11, which missed by 0.02 eV on average, or as much as their size. Of the 16 classical barriers on the curves, 8 were under 0.1 eV, and the rest were 0.12 to 2.3 eV. So a high barrier or a small cross-section here doesn't show that the real capture is slow."}, "known_error": "A random sample, of 69 levels of 25 defects, was repeated in HSE06 in a cell about twice as large, at one k-point. In gaps over 2 eV the levels moved by 0.3% of the gap on average, the relaxation energies by 1.5% of their mean and the barriers by 5% of theirs. In narrower gaps those were 1.3%, 7% and 27%, the last mostly in a few cases. Cross-sections typically moved under twofold, but at worst by over 10⁵ (in Ge). By the later, fuller set of those repeats, about one in nine distances between the minima, and one in seven Huang–Rhys factors, moved by 10% or more. Searching 26 crossings in all coordinates changed their barriers by about 20% of their mean, and lowered 5 by over 0.1 eV. In a small cell, VASP's HSE06 repeated 172 sums of the two relaxation energies to 0.3% of their mean in the wider gaps, and to 0.5% in the narrower. In one more it ended in another electronic state, and was 55% higher. A barrier that rests on an extended curve is rough. Searching 61 defects again, with three times the random moves, found a lower state at 7 of their 183 stable charges (4%).", "definitions": "Q is the mass-weighted distance along the straight line from the higher charge's minimum (x = 0) to the lower's (x = 1). A charge's relaxation energy is its energy at the other's structure above its own minimum. Its phonon energy is from the cell's curvature along Q about that minimum, and its Huang–Rhys factor counts the phonons in its relaxation. A barrier on the curves is the least classical energy at which the two states meet, with the carrier at its band's edge. Tunnelling or a crossing off the line can make a real activation energy far lower, and a repulsive centre's field adds to it. Marcus's is (released − λ)²/4λ, for the mean relaxation energy λ, where the two are within twofold. A capture is inverted if it releases more than the final charge's relaxation energy. Light's energies are vertical ones, between the level and that band's edge. They're given where they lie in the gap and both charges keep the carrier on the defect, and don't show that it glows. A width is at half height, for a Gaussian. It takes one vibration along the line for all those in the cell, and so is narrower than they would give wherever soft and stiff ones both take part. A cross-section is for direct capture by many phonons alone, into one final structure, and is the coefficient over √(3kT/m), with the density-of-states mass. It leaves out capture through excited or hydrogen-like states, other vibrations, Auger capture and light, so a real one can be far larger. The carrier is taken to be in its band, though many oxides trap holes by themselves. A host's atom between the sites, with an empty site beside it, has sometimes just swung aside by about 1 Å, with its bonds whole. A small v is a vacancy.", "notes_with_values_in_HSE06_unless_they_name_another_method": ["In this host HSE06 traps a hole with no defect, about 0.11 eV from its band's edge. So a defect binds one only by as much as its level is deeper than that.", "Some of these results are doubtful; see the notes after them."], "band_gap_eV": {"HSE06": 5.72, "DD-r²SCAN": 6.58, "HISS": 6.58, "r²SCAN": 4.59}, "level_above_valence_band_eV": {"HSE06": 5.52, "DD-r²SCAN": 6.08, "HISS": 6.35, "r²SCAN": 4.62}, "distance_between_the_minima_u½Å": {"HSE06": 2.66, "DD-r²SCAN": 2.72, "HISS": 2.73, "r²SCAN": 2.56}, "longest_move_of_an_atom_Å": {"HSE06": 0.16, "DD-r²SCAN": 0.16, "HISS": 0.16, "r²SCAN": 0.15}, "part_of_each_relaxation_energy_from_ions_beyond_the_cell_eV": 0.28, "states": [{"charge": -2, "net_spin_μB": 2, "structure_in_HSE06": "One F lies between the sites, with 3 Hf at 2.08 to 2.45 Å and 6 O at 2.38 to 2.67 Å. One Nb lies on a 7-fold site of Hf, with 6 O at 2.12 to 2.27 Å. A 4-fold site of O is empty, 1.42 Å from the F and 2.03 Å from the Nb. Those two atoms are 3.45 Å apart.", "relaxation_energy_eV": {"HSE06": 0.85, "DD-r²SCAN": 0.89, "HISS": 0.92, "r²SCAN": 0.77}, "phonon_energy_meV": {"HSE06": 25, "DD-r²SCAN": 25, "HISS": 26, "r²SCAN": 24}, "Huang_Rhys_factor": {"HSE06": 26.0, "DD-r²SCAN": 27.0, "HISS": 28.0, "r²SCAN": 24.0}}, {"charge": -3, "net_spin_μB": 1, "structure_in_HSE06": "One F lies between the sites, with 3 Hf at 2.09 to 2.36 Å and 6 O at 2.37 to 2.67 Å. One Nb lies on a 7-fold site of Hf, with 6 O at 2.08 to 2.37 Å. A 4-fold site of O is empty, 1.47 Å from the F and 1.88 Å from the Nb. Those two atoms are 3.35 Å apart.", "relaxation_is_a_rough_one_from_an_extended_curve_in": "r²SCAN", "relaxation_energy_eV": {"HSE06": 0.74, "DD-r²SCAN": 0.77, "HISS": 0.79, "r²SCAN": 0.65}, "phonon_energy_meV": {"HSE06": 26, "DD-r²SCAN": 26, "HISS": 26, "r²SCAN": 25}, "Huang_Rhys_factor": {"HSE06": 21.0, "DD-r²SCAN": 22.0, "HISS": 23.0, "r²SCAN": 18.0}}], "electron_capture": {"reaction": "F_O–Nb_Hf(-2) + e⁻ → F_O–Nb_Hf(-3)", "centre": "repulsive", "energy_released_eV": {"HSE06": 0.2, "DD-r²SCAN": 0.5, "HISS": 0.22, "r²SCAN": -0.04}, "barrier_on_the_curves_eV": {"DD-r²SCAN": 0.03}, "Marcus's_barrier_eV": {"HSE06": 0.11, "DD-r²SCAN": 0.03, "HISS": 0.12, "r²SCAN": 0.2}, "absorbed_light_that_frees_the_carrier_eV": {"HSE06": 1.05, "DD-r²SCAN": 1.39, "HISS": 1.14, "r²SCAN": 0.73}, "direct_multiphonon_cross_section_at_300_K_cm²": {"HSE06": 1.7e-19, "DD-r²SCAN": 5e-18, "HISS": 1.4e-19, "r²SCAN": 3e-21}, "its_range_among_the_hybrids_in_decades": 1.6, "in_HSE06": {"coupling_eV_per_u½Å": 0.059, "coupling_taken_at": "F_O–Nb_Hf(-3)", "Sommerfeld_factor_at_300_K": 0.00016, "coefficient_at_300_K_cm³_per_s": 1.6e-12, "cross_section_cm²": {"150 K": 2.3e-21, "450 K": 1.3e-18}, "its_activation_energy_near_300_K_eV": 0.14}}, "hole_capture": {"reaction": "F_O–Nb_Hf(-3) + h⁺ → F_O–Nb_Hf(-2)", "centre": "attractive", "energy_released_eV": {"HSE06": 5.52, "DD-r²SCAN": 6.08, "HISS": 6.35, "r²SCAN": 4.62}, "barrier_on_the_curves_eV": {"HSE06": "over 2.5", "DD-r²SCAN": "over 2.5", "HISS": "over 2.5", "r²SCAN": "over 2.5"}, "Marcus's_barrier_eV": {"HSE06": "over 2.5", "DD-r²SCAN": "over 2.5", "HISS": "over 2.5", "r²SCAN": "over 2.5"}, "emitted_light_eV": {"HSE06": 4.67, "DD-r²SCAN": 5.19, "HISS": 5.43, "r²SCAN": 3.86}, "its_width_at_0_K_eV": {"HSE06": 0.47, "DD-r²SCAN": 0.48, "HISS": 0.48, "r²SCAN": 0.45}, "doubts_on_the_cross_section": "In HSE06 the capture releases over three times its relaxation energy, where one vibration gives far too little, and other routes usually take over. The coupling along the line is very weak, as it is where symmetry forbids it, so other vibrations, or a band just past the edge, may carry the capture. An attractive centre often captures much faster through its hydrogen-like states.", "direct_multiphonon_cross_section_at_300_K_cm²": {"HSE06": "under 1e-24", "DD-r²SCAN": "under 1e-24", "HISS": "under 1e-24", "r²SCAN": "under 1e-24"}, "in_HSE06": {"coupling_eV_per_u½Å": 0.0032, "coupling_taken_at": "F_O–Nb_Hf(-2)", "Sommerfeld_factor_at_300_K": 45.0}}, "agreement_between_methods": {"the_level_lies": {"in the gap's upper half": "HSE06, DD-r²SCAN and HISS", "outside the gap": "r²SCAN"}, "the_lower_barrier_on_the_curves_is": {"the electron's": "HSE06, DD-r²SCAN, HISS and r²SCAN"}, "the_electron's_capture_is": {"not inverted": "HSE06, DD-r²SCAN, HISS and r²SCAN"}, "the_hole's_capture_is": {"inverted": "HSE06, DD-r²SCAN, HISS and r²SCAN"}, "range_of_λ_among_the_hybrids_as_percent_of_its_mean": 7}, "atoms_in_HSE06": {"orbital_that_takes_the_carrier": "By Löwdin's projections at x = 0.5 and one k-point, which can make like atoms differ, it has 40% on Nb1 (mostly d), 14% on Hf3 (mostly d), 12% on Hf2 (mostly d) and 11% on Hf1 (mostly d), and 4% on the half of the atoms that is furthest from the defect.", "bonds_and_near_distances_that_change_most_Å_from_-2_to_-3": ["Hf2–F1 2.451 → 2.307", "Hf4–F1 2.936 → 2.823", "O3–Nb1 2.187 → 2.291", "O6–Nb1 2.270 → 2.365", "Hf3–O10 2.083 → 2.158", "O1–Nb1 2.123 → 2.190"], "columns": "atom | place at x = 0, in Å from the defect's middle | move to x = 1, in Å | moments at x = 0 and 1, in μB | Bader charges likewise", "nearest_atoms": ["F1 | 1.22 0.85 -0.65 | -0.04 0.10 -0.07 | 0.00 0.01 | -0.85 -0.84", "Nb1 | -1.36 -0.95 0.78 | 0.09 0.07 -0.11 | 1.39 0.76 | 1.42 1.21", "Hf1 | 0.72 1.50 1.26 | -0.04 -0.02 -0.03 | 0.09 0.06 | 2.62 2.51", "O1 | -2.66 0.50 1.61 | -0.01 0.00 0.00 | 0.05 0.01 | -1.34 -1.34", "O2 | -2.27 -0.30 -1.04 | -0.06 0.03 0.03 | 0.04 0.02 | -1.35 -1.33", "Hf2 | -0.99 1.12 -1.66 | 0.05 -0.03 0.07 | 0.00 -0.04 | 2.55 2.43", "Hf3 | 1.22 -1.39 -1.29 | -0.06 0.03 0.02 | 0.08 0.02 | 2.64 2.47", "O3 | -3.16 -2.16 0.51 | -0.02 0.03 0.02 | 0.02 0.01 | -1.34 -1.33", "O4 | -0.32 -2.61 -0.35 | -0.03 -0.03 0.03 | 0.05 0.02 | -1.41 -1.40", "O5 | -0.26 0.05 2.48 | -0.02 -0.01 0.02 | 0.04 0.03 | -1.41 -1.41", "O6 | -0.77 -2.52 2.31 | 0.02 0.00 -0.01 | 0.03 0.01 | -1.40 -1.40", "O7 | 0.54 0.00 -2.77 | 0.05 0.01 -0.04 | 0.00 0.00 | -1.41 -1.41", "O8 | 3.12 -0.53 -1.14 | -0.03 0.04 0.02 | 0.00 0.00 | -1.35 -1.35", "O9 | -0.41 2.68 -0.33 | 0.00 0.07 -0.01 | 0.01 -0.01 | -1.41 -1.41", "Hf4 | 1.22 3.71 -1.31 | 0.01 -0.01 0.00 | 0.00 0.00 | 2.77 2.76", "O10 | 2.34 -2.98 -2.02 | -0.01 -0.03 0.00 | 0.00 0.00 | -1.36 -1.36"]}, "curves_in_HSE06": {"columns": "x | Q in u½Å | the cell's energy in eV above its own minimum, of F_O–Nb_Hf(-2) | of F_O–Nb_Hf(-3). Brackets mark a point that the curve leaves out, as one charge's electrons are changing their state there or before it, and a dash one that wasn't obtained.", "points": ["-2.38 | -6.34 | 2.388 | –", "-1.70 | -4.52 | 1.379 | –", "-1.08 | -2.88 | 0.586 | –", "-0.51 | -1.35 | 0.133 | (0.785)", "0.00 | 0.00 | 0.000 | 0.451", "0.25 | 0.66 | 0.034 | 0.270", "0.50 | 1.33 | 0.138 | 0.127", "0.75 | 1.99 | 0.314 | 0.033", "1.00 | 2.66 | 0.569 | 0.000", "1.52 | 4.04 | 1.376 | 0.168", "1.97 | 5.23 | 2.411 | 0.629", "2.40 | 6.39 | 3.773 | 1.424", "2.84 | 7.55 | 5.539 | 2.623"]}, "host_crystal": {"primitive_cell_Å": ["5.1136 0.0000 -0.0068", "0.0000 5.1816 0.0000", "-0.8647 0.0000 5.2237"], "supercell_matrix": [[-1, 2, -1], [1, 2, 1], [2, -1, -1]], "nearest_image_Å": 12.4, "means_over_directions_in_r²SCAN": {"optical_permittivity": 4.55, "static_permittivity": 17.6, "mean_longitudinal_optical_phonon_meV": 83}, "masses_of_one_band_and_valley_in_HSE06": {"electron": {"density_of_states": 1.6, "harmonic_mean": 1.3}, "hole": {"density_of_states": 3.1, "harmonic_mean": 2.7}}}, "notes_on_the_results": {"notes_with_values_in_HSE06_unless_they_name_another_method": ["In F_O–Nb_Hf(-2), F has left its site.", "F_O–Nb_Hf(-2) is never the lowest charge (a negative U), by at least 0.08 eV: 0 and -3 are equal at 5.60 eV from the valence band's edge, though their lowest states and its own aren't all on one kind of site.", "In F_O–Nb_Hf(-3), F has left its site.", "In r²SCAN the level lies outside the gap, so one of the two charges would give up its carrier to a band."]}, "run_times": ["HSE06 relaxation and search for lower electronic states in our DFT code, 3 runs (144 atoms): 39 to 47 s each on one H100.", "HSE06 in our DFT code: both charges' relaxations, the points of both curves, and the searches for lower electronic states (144 atoms): 297 s on one H100.", "HSE06 relaxation of the perfect supercell, and band edges in the primitive cell, in our DFT code (144 atoms): 19 s on one H200.", "HSE06 electron–phonon couplings with the band edges in our DFT code (144 atoms): 226 s on one H100.", "DD-r²SCAN in our DFT code: both charges' relaxations, the points of both curves, and the searches for lower electronic states (144 atoms): 478 s on one H100.", "DD-r²SCAN relaxation of the perfect supercell, and band edges in the primitive cell, in our DFT code (144 atoms): 26 s on one H200.", "HISS in our DFT code: both charges' relaxations, the points of both curves, and the searches for lower electronic states (144 atoms): 387 s on one H100.", "HISS relaxation of the perfect supercell, and band edges in the primitive cell, in our DFT code (144 atoms): 49 s on one H200.", "r²SCAN in our DFT code: both charges' relaxations, the points of both curves, and the searches for lower electronic states (144 atoms): 1,956 s on 32 vCPUs (AMD EPYC 9755).", "r²SCAN relaxation of the perfect supercell, and band edges in the primitive cell, in our DFT code (144 atoms): 21 s on 32 vCPUs (AMD EPYC)."]}